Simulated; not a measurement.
{"material": "amorphous Si₇₀Ge₁₆Al₁₄ oxide", "family": "silicate glasses and oxynitrides", "design": {"base": "Si", "second": "Ge", "second_percent": 16, "third": "Al", "third_percent": 14, "fourth": null, "fourth_percent": 0, "nitrogen": 0}, "nominal_atomic_percent": {"Al": 4.78, "Ge": 5.46, "O": 65.87, "Si": 23.89}, "method": "One cell of this glass, which learned potentials quenched from the melt and DFT then relaxed. One cell's values scatter about the glass's. Springs kept the hot anions from pairing. So fast a quench leaves more disorder than a real glass has, and the composition may really crystallise or unmix. VASP then calculated the cells in r²SCAN+rVV10 at one k-point, without spin. A cell counts as relaxed if no force is over 0.15 eV/Å. A learned potential proposes how the ions follow a strain or a field, and directions in which it slides are pinned. That can leave one cell's modulus a fifth too high. The moduli are Voigt's averages, an upper bound. Neighbours are counted within 1.32 times the cation's usual distance to its three nearest anions, and their means are over the cations. The mean bond length averages each kind of bond's median. The formation energy is from the elements' crystals and molecules, whose runs had their own cutoff and k-meshes, with no correction. The electrons' responses are plain r²SCAN's. The spectrum is of independent electrons on a finer mesh, with the empty bands raised by HSE06's shift. Tauc's line is fitted where α is 30,000 to 100,000 per cm, and no gap is given where it ends well below the cells' lowest transitions. The index is at 633 nm, from ε∞ in a finite field, with that spectrum's dispersion.", "check_against_measurements": {"summary": "Against measurements on dense films and bulk glasses of oxides and oxynitrides, this method's mean error, and its root-mean-square error in a change, were: density 1% low and 5% (45 cases); Young's modulus 18% low and 21% (29 cases); index 1% high and 3% (34 cases); dielectric constant κ 3% low and 37% (76 cases); Tauc gap 13% low and 23% (31 cases, and 1 with no value). Over amorphous materials of all sorts, they were 1% high and 2% for 50 bond lengths, and 1% high and 13% for 53 coordination numbers. No formation energy or thermal conductivity was compared.", "properties": {"density": {"bar": "met", "least_change_taken_as_resolved": "12%"}, "Young's modulus": {"bar": "missed, with an error in a change of 21% (23% among films), against a bar of 11% and 64% for predicting no change", "least_change_taken_as_resolved": "26%"}, "refractive index": {"bar": "missed, with an error in a change of 4.1% among films, against a bar of 3.5% and 19% for predicting no change", "least_change_taken_as_resolved": "7%"}, "dielectric constant κ": {"bar": "missed, with an error in a change of 37% (45% among films), against a bar of 15% and 90% for predicting no change", "least_change_taken_as_resolved": "57%"}, "Tauc gap": {"bar": "missed, with an error in a change of 23%, against a bar of 9% and 39% for predicting no change", "least_change_taken_as_resolved": "26%"}, "mean bond length": {"bar": "missed, with an error in a change of 2.7% among films, against a bar of 2% and 22% for predicting no change", "least_change_taken_as_resolved": "4%"}, "mean coordination number": {"bar": "missed, with an error in a change of 13% (15% among films), against a bar of 10% and 69% for predicting no change", "least_change_taken_as_resolved": "17%"}}}, "atoms_in_the_cell": {"Al": 4, "Ge": 6, "O": 66, "Si": 24}, "density_g_per_cm3": 2.575, "youngs_modulus_gpa": 74.482, "mean_coordination": 4.0, "mean_bond_length_angstrom": 1.652, "formation_energy_ev_per_atom": -2.759, "static_dielectric_constant": 4.466, "refractive_index": 1.513, "tauc_gap_ev": 5.352, "bulk_modulus_gpa": 46.298, "shear_modulus_gpa": 30.231, "electronic_dielectric_constant": 2.262, "hse06_gap_between_levels_at_gamma_ev": 4.792, "failures": [], "structure_from_the_learned_potential": {"cubic_cell_side_angstrom": 11.377, "positions_angstrom": {"Al": [[0.298, 7.308, 3.46], [5.359, 4.037, 4.427], [5.003, 0.605, 7.873], [9.982, 10.254, 8.015]], "Ge": [[4.273, 11.166, 4.638], [7.498, 10.027, 6.223], [1.262, 5.582, 1.008], [10.955, 5.17, 7.919], [10.353, 11.076, 2.061], [4.919, 1.648, 2.265]], "O": [[2.161, 4.14, 4.615], [0.309, 6.425, 8.851], [10.089, 7.794, 3.802], [6.135, 8.952, 6.317], [0.213, 4.843, 6.333], [10.901, 3.756, 8.914], [10.099, 8.011, 10.389], [4.09, 3.033, 3.169], [7.228, 0.238, 5.626], [8.009, 9.888, 10.352], [8.32, 4.413, 5.7], [0.439, 1.1, 4.846], [10.13, 2.515, 6.126], [9.356, 5.771, 7.728], [1.128, 9.81, 0.164], [10.367, 11.35, 6.761], [4.72, 5.257, 5.395], [8.802, 9.177, 5.539], [4.677, 4.303, 7.899], [5.902, 2.69, 5.349], [8.117, 8.07, 0.728], [8.171, 2.531, 11.188], [0.769, 4.544, 11.134], [1.755, 2.581, 9.708], [2.598, 5.571, 6.813], [10.276, 8.556, 7.826], [3.515, 1.363, 8.213], [8.607, 5.716, 2.491], [9.702, 10.487, 3.546], [5.95, 2.334, 1.125], [6.285, 6.89, 2.08], [6.65, 8.247, 8.765], [5.743, 0.851, 3.668], [1.814, 11.348, 9.493], [5.744, 10.747, 8.906], [2.843, 0.564, 4.042], [4.619, 11.241, 6.259], [9.925, 9.925, 0.854], [10.846, 2.188, 10.948], [8.112, 10.299, 7.888], [0.978, 1.555, 7.41], [4.466, 9.802, 3.594], [7.148, 6.547, 6.708], [4.196, 0.216, 1.592], [6.398, 4.479, 3.17], [9.896, 3.794, 1.3], [5.85, 3.372, 10.092], [1.767, 7.122, 0.422], [10.679, 10.665, 9.582], [6.965, 4.742, 0.649], [7.267, 4.287, 8.118], [8.245, 2.205, 4.269], [10.157, 4.021, 3.885], [11.283, 5.833, 2.247], [1.564, 2.385, 2.75], [7.685, 8.838, 3.223], [6.104, 1.939, 7.913], [1.279, 6.6, 4.662], [1.063, 8.49, 2.492], [4.706, 6.953, 7.448], [0.664, 0.014, 2.43], [2.471, 4.785, 2.001], [3.339, 9.091, 1.275], [9.554, 1.19, 1.648], [5.907, 9.461, 1.424], [1.078, 8.785, 9.253]], "Si": [[7.008, 9.808, 9.093], [11.175, 1.267, 6.337], [9.118, 9.027, 3.964], [2.493, 3.634, 3.135], [4.472, 9.981, 1.948], [9.247, 3.283, 5.02], [0.811, 10.207, 9.985], [9.597, 2.381, 0.566], [6.147, 7.651, 7.33], [2.015, 1.351, 8.666], [6.741, 3.269, 0.029], [9.097, 8.997, 11.2], [9.935, 4.828, 2.505], [11.09, 7.917, 9.043], [1.34, 0.967, 3.545], [7.039, 5.455, 2.103], [0.398, 3.279, 10.181], [1.784, 8.655, 1.084], [4.209, 5.494, 6.904], [1.569, 5.342, 5.593], [8.01, 5.234, 7.066], [6.868, 1.558, 4.809], [5.936, 3.42, 8.455], [6.998, 8.328, 1.856]]}}, "structure_relaxed_by_dft": {"cubic_cell_side_angstrom": 11.361, "positions_angstrom": {"Al": [[0.291, 7.296, 3.457], [5.335, 4.025, 4.416], [5.006, 0.609, 7.861], [9.964, 10.246, 8.0]], "Ge": [[4.278, 11.157, 4.628], [7.478, 10.014, 6.216], [1.257, 5.588, 1.001], [10.936, 5.155, 7.912], [10.347, 11.047, 2.067], [4.901, 1.652, 2.256]], "O": [[2.142, 4.128, 4.61], [0.323, 6.415, 8.826], [10.067, 7.769, 3.809], [6.106, 8.947, 6.31], [0.201, 4.817, 6.326], [10.876, 3.745, 8.911], [10.097, 7.987, 10.381], [4.079, 3.045, 3.165], [7.223, 0.242, 5.62], [8.005, 9.866, 10.347], [8.316, 4.422, 5.684], [0.44, 1.124, 4.832], [10.103, 2.513, 6.129], [9.341, 5.767, 7.731], [1.131, 9.82, 0.163], [10.373, 11.327, 6.744], [4.706, 5.25, 5.385], [8.782, 9.154, 5.547], [4.661, 4.282, 7.887], [5.886, 2.688, 5.346], [8.107, 8.041, 0.733], [8.17, 2.514, 11.163], [0.757, 4.541, 11.122], [1.764, 2.595, 9.69], [2.583, 5.553, 6.812], [10.264, 8.548, 7.82], [3.526, 1.381, 8.198], [8.592, 5.703, 2.5], [9.691, 10.462, 3.554], [5.952, 2.319, 1.121], [6.268, 6.87, 2.085], [6.65, 8.24, 8.748], [5.74, 0.855, 3.66], [1.808, 11.351, 9.466], [5.74, 10.739, 8.901], [2.854, 0.593, 4.033], [4.619, 11.23, 6.254], [9.922, 9.894, 0.86], [10.847, 2.171, 10.943], [8.101, 10.293, 7.881], [0.981, 1.577, 7.393], [4.457, 9.786, 3.589], [7.141, 6.555, 6.687], [4.191, 0.208, 1.587], [6.385, 4.453, 3.169], [9.883, 3.78, 1.304], [5.846, 3.359, 10.072], [1.733, 7.13, 0.394], [10.66, 10.656, 9.568], [6.966, 4.728, 0.648], [7.248, 4.295, 8.095], [8.234, 2.211, 4.253], [10.163, 4.012, 3.883], [11.265, 5.826, 2.247], [1.557, 2.39, 2.725], [7.666, 8.824, 3.225], [6.122, 1.931, 7.892], [1.268, 6.59, 4.662], [1.054, 8.478, 2.487], [4.698, 6.933, 7.448], [0.677, 11.361, 2.433], [2.467, 4.801, 2.001], [3.335, 9.063, 1.272], [9.541, 1.175, 1.654], [5.901, 9.443, 1.415], [1.081, 8.783, 9.238]], "Si": [[7.004, 9.799, 9.088], [11.162, 1.276, 6.323], [9.098, 9.004, 3.97], [2.483, 3.639, 3.127], [4.464, 9.961, 1.942], [9.236, 3.283, 5.012], [0.813, 10.21, 9.969], [9.589, 2.367, 0.57], [6.131, 7.642, 7.319], [2.022, 1.369, 8.642], [6.74, 3.255, 0.026], [9.089, 8.968, 11.195], [9.922, 4.819, 2.505], [11.083, 7.903, 9.033], [1.344, 0.976, 3.534], [7.026, 5.436, 2.105], [0.399, 3.271, 10.174], [1.777, 8.653, 1.078], [4.195, 5.478, 6.896], [1.556, 5.327, 5.588], [8.0, 5.24, 7.048], [6.858, 1.562, 4.801], [5.932, 3.412, 8.437], [6.983, 8.305, 1.858]]}}, "run_times": ["melt and quench on the learned potential PET-MAD-S 1.6 (with VASP's single points, to correct its pressure), 5 runs (97 to 102 atoms): 5,063 to 6,863 s each on 4 vCPUs (AMD EPYC, Intel Xeon).", "r²SCAN+rVV10 relaxation in VASP, 6 runs (97 to 102 atoms): 349 to 4,065 s each on 16 vCPUs (AMD EPYC, Intel Xeon).", "r²SCAN response to a field in VASP, 4 runs (100 to 102 atoms): 1,406 to 2,825 s each on 16 vCPUs (AMD EPYC).", "r²SCAN response to a field in VASP (again, by damped steps, as the Born charges had missed their sum rule), 3 runs (100 to 102 atoms): 1,968 to 4,938 s each on 16 vCPUs (AMD EPYC).", "r²SCAN+rVV10 force constants in VASP, 4 runs (100 to 102 atoms): 821 to 1,468 s each on 16 vCPUs (AMD EPYC, Intel Xeon).", "r²SCAN+rVV10 elastic constants in VASP, 6 runs (97 to 102 atoms): 1,669 to 3,963 s each on 16 vCPUs (AMD EPYC, Intel Xeon).", "HSE06 levels in VASP, 4 runs (100 to 102 atoms): 147 to 280 s each on 16 vCPUs (AMD EPYC, Intel Xeon).", "r²SCAN optical spectrum in VASP, 4 runs (100 to 102 atoms): 451 to 930 s each on 16 vCPUs (AMD EPYC, Intel Xeon).", "melt and quench on the learned potential PET-MAD-S 1.6 (102 atoms): 5,302 s on 4 vCPUs (AMD EPYC)."]}